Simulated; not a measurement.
{"formula": "FePaV2O8", "space_group": "Cm", "property": "band gap", "method": {"name": "HSE06, without phonons or spin–orbit coupling, but for the values that name the coupling", "program": "dft", "known_error": "In our tests on 44 magnetic insulators of 3d metals, HSE06 missed the measured gap, mostly an edge of absorption, by 0.7 eV on average, and was usually too wide."}, "notes": ["The least direct gap is taken within one spin.", "HSE06's band edges were sought on its k-mesh, at points where the ground state's bands lie at or near their edges, and where its own levels pointed to a narrower gap. So a place that symmetry doesn't fix is usually taken from those bands, and is only rough.", "HSE06 can hold up moments and open a false gap in a compound that is really a metal, as many with one d electron or a mixed valence are.", "That is with the moments along c, and is only an estimate, since a magnet's band edges may be other states in the two methods.", "Coordinates of k are in the reciprocal axes of the conventional cell.", "The remaining notes are on the crystal's structure and ground state.", "Few compounds of Pa have been made, so a missing competing phase is likelier than usual.", "r²SCAN+U can choose the wrong magnetic order, or give one to a crystal that really has none.", "With a U, an order of the d orbitals can distort a crystal far more than it really does."], "caution": "The crystal's structure or ground state is in some doubt; see the notes after the results.", "values": {"band_gap_eV": 1.9, "gap_type": "indirect", "valence_top_at": "zone-boundary point k = (1, 0, 0)", "conduction_bottom_at": "near k = (0, 0.09, 0.5)", "least_direct_gap_eV": 2.0, "least_direct_gap_at": "near k = (0.99, 0, −0.26)", "band_gap_with_spin_orbit_eV": 1.86, "sizes_of_the_largest_moments_within_atomic_spheres_μB": {"Fe": 3.45, "V": 0.68}}, "structure": {"cell": {"a": 9.161, "b": 6.157, "c": 5.891, "beta": 92.04}, "sites": [["Fe", "2a", 0, 0, 0], ["Pa", "2a", 0.0019, 0, 0.4845], ["V", "2a", 0.3649, 0, 0.8341], ["V", "2a", 0.6294, 0, 0.1401], ["O", "2a", 0.1753, 0, 0.7887], ["O", "2a", 0.3963, 0, 0.1087], ["O", "2a", 0.6332, 0, 0.8655], ["O", "2a", 0.8351, 0, 0.2216], ["O", "4b", 0.0989, 0.2219, 0.2656], ["O", "4b", 0.4137, 0.2605, 0.7286]], "relaxed_in": "r²SCAN+U (U = 2.5 eV on Fe and 1 eV on V)", "starting_structure": "a calculated one from the Alexandria database"}, "ground_state": {"method": "r²SCAN+U", "program": "dft", "energy_above_hull_meV_per_atom": 178, "band_gap_eV": 0.69, "band_gap_with_spin_orbit_eV": 0.65, "magnetic_order": "ferrimagnetic", "kind_of_order_is_decided_in_this_method": false}, "notes_on_the_results": {"notes": ["Both edges belong to the minority spin.", "The gap with spin–orbit coupling is HSE06's, less the 0.04 eV that the coupling takes from the gap in r²SCAN+U on this structure.", "The remaining notes are on the crystal's structure and ground state.", "The crystal's relaxation moved far from the starting structure.", "The crystal's relaxation began in space group P-3m1 with 12 atoms in the primitive cell, and didn't keep that symmetry.", "Against the structure on which the magnetic orders were first compared, the lowest one's relaxation strains the crystal by up to 1.6% and shifts atoms by up to 0.15 Å."]}, "run_times": {"this_property": ["HSE06 single point with band energies (12 atoms, 48 k-points, bands at 8 k-points, spin-polarised): 6.5 min on 16 vCPUs (Intel Xeon)."]}}